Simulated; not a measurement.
{"formula": "PbCu2SiS4", "space_group": "P3_221", "property": "refractive index and optical absorption", "method": {"name": "r²SCAN with spin–orbit coupling, by independent particles, with the shift that would give HSE06's gap without the coupling, and without excitons, local fields or phonons", "program": "dft", "known_error": "In our tests it missed 15 measured gaps of compounds of Tl, Pb or Bi by 0.4 eV on average, mostly too low, and eight refractive indices were 4% too high."}, "notes": ["Each transition is smeared by 0.1 eV, which limits how well an onset is placed.", "The remaining notes are on the crystal's structure and ground state.", "r²SCAN puts Cu's and Ag's filled d levels too high, so such a compound's gap is typically 0.6 to 1.1 eV too narrow, and can close.", "With spin–orbit coupling a gap in r²SCAN is usually too narrow, so it needn't be nearer the real one than the gap without."], "caution": "Some of these results are doubtful; see the notes after them.", "values": {"refractive_index_at_long_wavelengths": 2.79, "electronic_permittivity": 7.8, "refractive_index_at_589_nm": 3.18, "refractive_index_at_589_nm_by_polarisation": {"across c": 3.15, "along c": 3.24}, "birefringence_at_long_wavelengths": 0.059, "birefringence_at_589_nm": 0.085, "abbe_number": null, "onset_of_direct_absorption_at_1_per_μm_eV": 1.91, "onset_above_band_gap_eV": 0.4, "onset_of_direct_absorption_at_10_per_μm_eV": 2.52, "direct_absorption_at_589_nm_per_μm": 3.1, "efficiency_of_an_ideal_solar_cell_0.5_μm_thick_by_direct_absorption_percent": 20.1}, "structure": {"cell": {"a": 6.056, "c": 15.127}, "sites": [["Pb", "3a", 0.4683, 0, "2/3"], ["Cu", "6c", 0.0873, 0.4298, 0.5776], ["Si", "3b", 0.2787, 0, "1/6"], ["S", "6c", 0.028, 0.5082, 0.9445], ["S", "6c", 0.0959, 0.7698, 0.5019]], "relaxed_in": "r²SCAN", "starting_structure": "a calculated one from the Materials Project"}, "ground_state": {"method": "r²SCAN", "program": "dft", "energy_above_hull_meV_per_atom": 17, "magnetic_order": "none"}, "notes_on_the_results": {"notes": ["Every transition is moved up by 0.77 eV, which without the coupling would make the least direct gap 2.55 eV, as in HSE06. The coupling narrows r²SCAN's least direct gap by 0.85 eV, to 0.93 eV, which the shift makes 1.70 eV. It narrows r²SCAN's band gap by 0.80 eV, and the same change turns the 2.31 eV in HSE06 into 1.51 eV.", "The polarisations' onsets lie close together: their spread, from where one reaches 1 per μm to where all do, is 0.02 eV.", "Up to 9 eV, the mean ε₂, smoothed by 0.1 eV, has a peak of 12 at 4.8 eV.", "Light of 589 nm lies above the direct gap, so the index there is the real part of a complex one, which we haven't tested and which can change fast with the wavelength. The mean index rises by 0.1480 from 656 to 486 nm, for an Abbe number of 14.8, which doesn't count, since the crystal absorbs at or near those wavelengths.", "Sunlight (AM1.5G) offers 28.7 mA/cm² above the band gap of 1.51 eV, of which a film 500 nm thick on a mirror, with no reflection at its front, absorbs 18.2 by direct transitions. With only the radiative loss of a perfect absorber with that gap, a film's efficiency would be 20.1%.", "Without the coupling, by the same functional and shift, absorption would reach 1 per μm at 2.57 eV, which is 0.26 eV above its band gap of 2.31 eV; the index at 589 nm would be 2.95; a film's efficiency would be 9.7%."]}, "run_times": {"this_property": ["r²SCAN single point (24 atoms, 72 k-points): 37 s on 4 vCPUs (AMD EPYC).", "HSE06 single point with band energies (24 atoms, 36 k-points, bands at 7 k-points): 2.4 min on 16 vCPUs (AMD EPYC).", "r²SCAN+SOC single point with band energies (24 atoms, 36 k-points, with a search for the band edges over many further k-points): 36 s on 16 vCPUs (AMD EPYC).", "r²SCAN+SOC single point with independent-particle optics (24 atoms, 144 k-points, 1,152-point k-mesh for the optics, 186 empty bands): 50 min on 32 vCPUs (AMD EPYC).", "r²SCAN single point with independent-particle optics (24 atoms, 144 k-points, 1,152-point k-mesh for the optics, 93 empty bands): 6.5 min on 16 vCPUs (AMD EPYC).", "r²SCAN single point with independent-particle optics (24 atoms, 50 k-points, 93 empty bands, k·p interpolation between the k-points): 31 min on 4 vCPUs (AMD EPYC).", "Together these used 31 vCPU-hours."]}}